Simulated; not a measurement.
{"formula": "Ba3Bi2TeO9", "space_group": "P-3c1", "property": "relaxed structure and ground state", "method": {"name": "RPBE", "program": "dft", "in_general": "The crystal is relaxed with density functional theory in a plane-wave PAW code, using RPBE, a GGA functional, with spin. DFT starts from a learned potential's guess (PET-MAD or PET-OMat) where that lies near the starting structure, and from the starting structure too where the guess goes far. A few collinear magnetic orders are tried wherever a moment survives, and the relaxation keeps the starting symmetry unless such an order lowers it. All this is at 0 K, for perfectly ordered crystals, without zero-point energy, spin–orbit coupling, a Hubbard U or long-range dispersion forces.", "caveats": ["Spin–orbit coupling, which is left out, may narrow this gap. In our tests on 266 insulators with bismuth, pooled over methods from PBE and r²SCAN to hybrids and G₀W₀, it took 0.45 eV off the gap in the median, and up to 1.7."]}, "values": {"volume_Å3_per_atom": 17.58, "density_g_per_cm3": 6.94, "formation_energy_eV_per_atom": -1.738, "band_gap_eV": 2.17, "least_direct_gap_eV": 2.23, "magnetic_order": "none"}, "structure": {"cell": {"a": 6.314, "c": 15.273}, "sites": [["Ba", "2a", 0, 0, 0.25], ["Ba", "4d", "1/3", "2/3", 0.077], ["Bi", "4d", "1/3", "2/3", 0.3297], ["Te", "2b", 0, 0, 0], ["O", "6f", 0.4378, 0, 0.25], ["O", "12g", 0.0736, 0.2877, 0.9256]], "relaxed_in": "RPBE", "starting_structure": "a measured one from the Crystallography Open Database", "before_relaxation": {"space_group": "P-3c1", "cell": {"a": 6.183, "c": 14.864}, "sites": [["Ba", "2a", 0, 0, 0.25], ["Ba", "4d", "1/3", "2/3", 0.081], ["Bi", "4d", "1/3", "2/3", 0.3314], ["Te", "2b", 0, 0, 0], ["O", "6f", 0.4543, 0, 0.25], ["O", "12g", 0.0866, 0.2882, 0.926]]}}, "measured": ["Measured at an unlisted temperature: a = 6.183 Å and c = 14.864 Å (Park and Woodward, International Journal of Inorganic Materials 2, 153, 2000; COD 1521722). The relaxed volume is 7.2% larger. In the measured cell, the relaxed fractional coordinates put every atom within 0.11 Å of its measured place."], "notes_on_the_results": {"notes": ["Relaxed Ba₃Bi₂TeO₉: space group P-3c1, 30 atoms in the primitive cell, 17.58 Å³ per atom, 6.94 g/cm³", "Neighbours: Ba1 has 9 O (3 at 2.76 and 6 at 3.14 Å) [3 more O at 3.55 Å]. Ba2 has 9 O (3 at 2.73, 3 at 3.14 and 3 at 3.23 Å) [3 more O at 3.61 Å]. Bi has 6 O (3 at 2.23 and 3 at 2.58 Å). Te has 6 O at 1.99 Å [TeO₆ octahedron]. O1 has 2 Bi at 2.23 Å (160° apart) and 3 Ba (1 at 2.76 and 2 at 3.23 Å). O2 has 1 Te at 1.99 Å, 1 Bi at 2.58 Å and 3 Ba (1 at 2.73 and 2 at 3.14 Å). The shortest Ba–Bi distance is 3.78 Å.", "Formation energy: −1.738 eV per atom, from bcc Ba (space group Im-3m), rhombohedral Bi (space group R-3m), trigonal Te (space group P3_121) and O₂ molecules.", "Magnetism: no moments survive from a start with parallel spins.", "Band gap (RPBE): 2.17 eV, indirect, from a point near k = (0, 0.22, 0.11) to Γ. At their nearest, the two edges' k-points lie 0.26 Å⁻¹ apart. The least direct gap is 2.23 eV, at a point near k = (0.01, 0.29, 0.29). Spin–orbit coupling, which is left out, may narrow this gap. In our tests on 266 insulators with bismuth, pooled over methods from PBE and r²SCAN to hybrids and G₀W₀, it took 0.45 eV off the gap in the median, and up to 1.7. Here k is in the reciprocal axes of the conventional cell."]}, "run_times": {"this_calculation": ["RPBE single point, 2 runs (30 atoms): 26 s (36 k-points, spin-polarised) and 27 s (72 k-points) on 4 vCPUs (Intel Xeon).", "RPBE relaxation (30 atoms, 36 k-points, 8 steps): 9 s on 16 vCPUs (AMD EPYC).", "RPBE single point with band energies, 3 runs (30 atoms, 36 k-points): from 12 s (bands at 34 k-points) to 16 s (bands at 39 k-points) on 16 vCPUs, summing to 40 s.", "Together these used 17 vCPU-minutes."]}}